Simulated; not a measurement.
{"formula": "Sc5Bi2Sb2", "space_group": "Cmce", "property": "Mössbauer parameters", "of": {"nucleus": "121Sb"}, "method": {"name": "r²SCAN", "program": "dft", "known_error": "In our tests its isomer shifts missed 16 measured ones by 0.5 mm/s on average, and its quadrupole couplings missed 83 measured ones of various elements, three of them Sb's, by 10% in the median."}, "notes": ["The parameters are for atoms at rest. Velocities are for the γ ray of 37.13 keV. The coupling is eQVzz, for the ground level's tabulated quadrupole moment Q of −543 mb (Stone, IAEA, INDC(NDS)-0833, 2021).", "The hyperfine field rests on the calculated magnetic order, leaves out its orbital and dipolar parts, and isn't given as a value. At Sb in Pd₂MnSb it was 15% too large (Phys. Rev. C 13, OSTI 7362589).", "The isomer shift is against InSb, from the density at the nucleus by a straight line that is fitted to the measured shifts of 16 sites. In our tests that line put InSb itself at +0.47 mm/s, and not at zero. How well it ranks similar crystals hasn't been tested.", "Spin–orbit coupling is left out, which can move the gradients at and beside Bi and Sb. In our tests it moved some heavy elements' by next to nothing, and Bi's in Bi₂Se₃ by over half.", "The gradients are those of the magnetic state, whose order, uneven filling of the orbitals or slight distortion can give a site a gradient or an asymmetry that the structure's symmetry forbids.", "The remaining notes are on the crystal's structure and ground state.", "r²SCAN can give a metal moments that are too large, or that the real one lacks, and can choose the wrong order."], "structure": {"cell": {"a": 14.582, "b": 7.836, "c": 7.825}, "sites": [["Sc", "4a", 0, 0, 0], ["Sc", "16g", 0.1314, 0.1532, 0.3419], ["Bi", "8d", 0.2023, 0, 0], ["Sb", "8f", 0, 0.1477, 0.6448]], "relaxed_in": "r²SCAN", "starting_structure": "a calculated one from the Alexandria database"}, "values": {"sites": {"Sb": {"isomer_shift_mm_per_s": 1.48, "quadrupole_coupling_mm_per_s": -1.89, "Vzz_1e21_V_per_m2": 4.31, "asymmetry": 0.18, "Vzz_axis": "towards a neighbouring Sb", "contact_hyperfine_field_T": null}}}, "ground_state": {"method": "r²SCAN", "program": "dft", "energy_above_hull_meV_per_atom": 37, "magnetic_order": "ferromagnetic"}, "notes_on_the_results": {"notes": ["At Sb the calculation gives a contact hyperfine field of −13.3 T, counted as positive along the crystal's net spin moment.", "By Löwdin's projections, Sb's valence shell holds 1.57 s and 4.02 p electrons, of which the p orbital along the axis of Vzz holds 1.28 electrons, and the two across it 1.37 each on average. These counts move charge from anions to cations, so they compare only between sites with like neighbours, and to about 0.03 electron. In our tests an imbalance of under 0.2 electron followed the gradient poorly. In a few test crystals an s electron was worth about −19 mm/s of shift, and a p electron +1."]}, "run_times": {"this_property": ["r²SCAN single point with electric field gradients, 2 runs (18 atoms, spin-polarised): 58 s (200 k-points) and 2.1 min (448 k-points) on 16 vCPUs (AMD EPYC).", "r²SCAN single point (18 atoms, 240 k-points, spin-polarised): 82 s on 16 vCPUs (AMD EPYC).", "Together these used 71 vCPU-minutes."]}}